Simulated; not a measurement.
{"formula": "Cs2KHgBr5", "space_group": "Cmc2_1", "property": "relaxed structure and formation energy", "method": {"name": "r²SCAN+rVV10", "program": "dft"}, "notes": ["The values with spin–orbit coupling rest on a further run, with no atom moved. All the others leave it out.", "The hull is built from a list of measured and predicted phases of these elements, in the same method. Most of those were relaxed by a learned potential and then loosely by DFT, which in a few left the potential's cell as it was.", "A label such as Cs1 counts that element's sites, in the structure's order.", "The formation energy is relative to bcc Cs, bcc K, solid Hg and solid Br₂.", "Our list of phases has no other structure of this formula, so none was compared.", "The gap of a halide in r²SCAN+rVV10 is typically 25 to 35% too narrow, by our tests."], "caution": "Some of these results are doubtful; see the notes after them.", "structure": {"cell": {"a": 4.756, "b": 19.535, "c": 14.499}, "sites": [["Cs", "4a", 0, 0.1074, 0], ["Cs", "4a", 0, 0.1527, 0.3766], ["K", "4a", 0, 0.21, 0.6772], ["Hg", "4a", 0, 0.4791, 0.2567], ["Br", "4a", 0, 0.041, 0.6639], ["Br", "4a", 0, 0.2835, 0.0332], ["Br", "4a", 0, 0.3391, 0.3175], ["Br", "4a", 0, 0.3813, 0.6908], ["Br", "4a", 0, 0.4792, 0.9299]], "relaxed_in": "r²SCAN+rVV10", "before_relaxation": {"source": "a calculated one from the Alexandria database", "space_group": "Cmc2_1", "cell": {"a": 4.677, "b": 21.534, "c": 15.337}, "sites": [["Cs", "4a", 0, 0.1246, 0], ["Cs", "4a", 0, 0.1393, 0.351], ["K", "4a", 0, 0.2044, 0.6472], ["Hg", "4a", 0, 0.4476, 0.263], ["Br", "4a", 0, 0.0361, 0.6679], ["Br", "4a", 0, 0.2932, 0.0028], ["Br", "4a", 0, 0.3262, 0.303], ["Br", "4a", 0, 0.3537, 0.673], ["Br", "4a", 0, 0.4926, 0.9115]]}}, "values": {"formation_energy_eV_per_atom": -1.527, "energy_above_hull_meV_per_atom": 31, "cohesive_energy_eV_per_atom": 2.71, "band_gap_eV": 2.03, "gap_is_direct": false, "least_direct_gap_eV": 2.04, "density_g_per_cm3": 4.46, "volume_Å3_per_atom": 37.42, "magnetic_order": "none", "formation_energy_with_spin_orbit_eV_per_atom": -1.524, "band_gap_with_spin_orbit_eV": 1.96, "least_direct_gap_with_spin_orbit_eV": 1.96, "dimensions_of_bonding": 3, "is_polar": true, "nearest_neighbours_Å": {"Hg–Br": 2.64, "K–Br": 3.17, "Cs–Br": 3.47}, "neighbours": {"Cs1": "8 Br at 3.47 to 3.75 Å", "Cs2": "7 Br at 3.52 to 3.74 Å", "K": "6 Br at 3.17 to 3.35 Å [KBr₆ octahedron, angles 75 to 105°]", "Hg": "5 Br at 2.64 to 2.89 Å [HgBr₅ trigonal bipyramid]", "Br1": "2 Hg at 2.76 Å (119° apart), 1 K at 3.31 Å and 1 Cs at 3.75 Å", "Br2": "2 K at 3.17 Å and 3 Cs (1 at 3.47 and 2 at 3.52 Å)", "Br3": "1 Hg at 2.87 Å, 2 K at 3.27 Å and 3 Cs (2 at 3.71 and 1 at 3.74 Å)", "Br4": "1 Hg at 2.89 Å, 1 K at 3.35 Å and 4 Cs (2 at 3.65 and 2 at 3.66 Å)", "Br5": "1 Hg at 2.64 Å and 4 Cs (2 at 3.59 and 2 at 3.60 Å)"}, "lowest_mixture_of_other_formulas": [{"formula": "Cs7Hg3Br13", "space_group": "I4/mcm", "share_of_atoms": 0.639, "formation_energy_eV_per_atom": -1.494, "structure_is_by_analogy": true}, {"formula": "KBr", "space_group": "Fm-3m", "share_of_atoms": 0.222, "formation_energy_eV_per_atom": -1.979, "structure_is_from": "the Materials Project"}, {"formula": "CsHgBr3", "space_group": "C2/c", "share_of_atoms": 0.139, "formation_energy_eV_per_atom": -1.186, "structure_is_from": "the Materials Project"}], "energy_above_that_mixture_meV_per_atom": 31}, "notes_on_the_results": {"notes": ["DFT reaches this structure both by itself and after a learned potential has taken the relaxation's first steps. No distortion of lower symmetry was looked for, except any that an order of spins or orbitals brings, so the crystal may be unstable against one.", "The crystal's relaxation moved far from the starting structure.", "Through its 5 Br, Hg shares corners with 2 Hg (Hg–Br–Hg 119°). That count leaves out Cs and K.", "No moments survive from a start with parallel spins.", "The band gap is indirect, from a point near k = (0.24, 0, 0) to Γ. The least direct gap lies at Γ. Here k is in the reciprocal axes of the conventional cell."], "on_the_method": {"known_error": "On compounds with a large volume per atom in our tests, it missed measured formation enthalpies by 0.06 eV per atom and volumes by 1.7% on average. Its competing phases and elements may have used any of our builds. Put on one zero, their energies agreed within 0.13 meV per atom in nine of ten, but about one magnetic run in fifty ended in another state."}}, "run_times": {"relaxation_and_ground_state": ["The learned potential PET-MAD, first guess at the structure, which DFT may not use (18 atoms): 14 s on 4 vCPUs (AMD EPYC).", "r²SCAN+rVV10 single point, 2 runs (18 atoms, 20 k-points, spin-polarised): 17 to 27 s each on 16 vCPUs (Intel Xeon).", "r²SCAN+rVV10 single point (18 atoms, 10 k-points): 58 s on 4 vCPUs (Intel Xeon).", "r²SCAN+rVV10 relaxation, 4 runs (18 atoms): from 6 s (10 k-points, 2 steps) to 25 s (20 k-points, 7 steps) on 16 vCPUs, summing to 75 s.", "r²SCAN+rVV10 single point with band energies, 2 runs (18 atoms, 20 k-points): 21 s (bands at 29 k-points) and 30 s (bands at 11 k-points) on 16 vCPUs (Intel Xeon).", "r²SCAN+rVV10+SOC single point with band energies (18 atoms, 10 k-points, bands at 9 k-points): 36 s on 16 vCPUs (Intel Xeon).", "Together these used 60 vCPU-minutes."]}}